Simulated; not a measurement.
{"formula": "CdScO(AsO4)", "space_group": "C2/c", "property": "relaxed structure and formation energy", "method": {"name": "r²SCAN", "program": "dft", "known_error": "On oxides and halides in our tests, it missed measured formation enthalpies by 0.07 eV per atom and volumes by 1% on average. Its competing phases and elements may have used any of our builds. Put on one zero, their energies agreed within 0.13 meV per atom in nine of ten, but about one magnetic run in fifty ended in another state."}, "notes": ["The hull is built from a list of measured and predicted phases of these elements, in the same method. Most of those were relaxed by a learned potential and then loosely by DFT, which in a few left the potential's cell as it was.", "In our tests the cohesive energies of 22 transition metals missed by 0.4 eV per atom on average, and a compound carries its elements' errors in proportion.", "A label such as O1 counts that element's sites, in the structure's order.", "Our list of phases has no other structure of this formula, so none was compared.", "The gap in r²SCAN is typically 20 to 30% too narrow, by our tests."], "structure": {"cell": {"a": 7.002, "b": 8.842, "c": 7.398, "beta": 113.65}, "sites": [["Cd", "4e", 0, 0.3226, 0.25], ["Sc", "4a", 0, 0, 0], ["As", "4e", 0, 0.6676, 0.25], ["O", "4e", 0, 0.086, 0.25], ["O", "8f", 0.1015, 0.2232, 0.6234], ["O", "8f", 0.1726, 0.4542, 0.9097]], "relaxed_in": "r²SCAN", "before_relaxation": {"source": "a calculated one from the Alexandria database", "space_group": "C2/c", "cell": {"a": 7.393, "b": 8.909, "c": 7.574, "beta": 115.14}, "sites": [["Cd", "4e", 0, 0.3174, 0.25], ["Sc", "4a", 0, 0, 0], ["As", "4e", 0, 0.6606, 0.25], ["O", "4e", 0, 0.0805, 0.25], ["O", "8f", 0.0752, 0.2303, 0.6061], ["O", "8f", 0.1798, 0.465, 0.8951]]}}, "values": {"formation_energy_eV_per_atom": -2.168, "energy_above_hull_meV_per_atom": 28, "cohesive_energy_eV_per_atom": 4.94, "band_gap_eV": 2.73, "gap_is_direct": true, "least_direct_gap_eV": 2.73, "density_g_per_cm3": 4.94, "volume_Å3_per_atom": 13.11, "magnetic_order": "none", "dimensions_of_bonding": 3, "is_polar": false, "nearest_neighbours_Å": {"As–O": 1.69, "Sc–O": 2.0, "Cd–O": 2.09}, "neighbours": {"Cd": "7 O (1 at 2.09 and 6 at 2.37 to 2.71 Å)", "Sc": "6 O (2 at 2.00, 2 at 2.15 and 2 at 2.17 Å) [ScO₆ octahedron, angles 85 to 95°]", "As": "4 O at 1.69 Å [AsO₄ tetrahedron, angles 101 to 114°]", "O1": "2 Sc at 2.00 Å and 1 Cd at 2.09 Å", "O2": "1 As at 1.69 Å, 1 Sc at 2.17 Å (As–O–Sc 128°) and 2 Cd at 2.59 and 2.71 Å", "O3": "1 As at 1.69 Å, 1 Sc at 2.15 Å and 1 Cd at 2.37 Å"}, "shortest_distances_of_other_pairs_Å": {"Cd–Sc": 3.4, "Sc–Sc": 3.7}, "lowest_mixture_of_other_formulas": [{"formula": "Cd3(AsO4)2", "space_group": "P2_1/c", "share_of_atoms": 0.542, "formation_energy_eV_per_atom": -1.429, "structure_is_from": "the Materials Project"}, {"formula": "ScAsO4", "space_group": "I4_1/amd", "share_of_atoms": 0.25, "formation_energy_eV_per_atom": -2.471, "structure_is_from": "the Materials Project"}, {"formula": "Sc2O3", "space_group": "Ia-3", "share_of_atoms": 0.208, "formation_energy_eV_per_atom": -3.857, "structure_is_from": "the Materials Project"}], "energy_above_that_mixture_meV_per_atom": 28}, "notes_on_the_results": {"notes": ["DFT reaches this structure both by itself and after a learned potential has taken the relaxation's first steps. No distortion of lower symmetry was looked for, except any that an order of spins or orbitals brings, so the crystal may be unstable against one.", "Through its 7 O, Cd shares edges with 2 Cd, 4 Sc and 1 As, and corners with 4 As. Through its 6 O, Sc shares edges with 4 Cd, and corners with 2 Sc (Sc–O–Sc 135°) and 4 As. Through its 4 O, As shares an edge with 1 Cd, and corners with 4 Cd and 4 Sc.", "The formation energy is relative to hcp Cd, hcp Sc (ferromagnetic in r²SCAN, unlike the real metal; the moments lower that metal by about 40 meV per Sc atom), black As (not its usual form) and O₂ molecules.", "No moments survive from a start with parallel spins.", "The band gap is direct, at Γ."]}, "run_times": {"relaxation_and_ground_state": ["The learned potential PET-MAD, first guess at the structure, which DFT may not use (16 atoms): 13 s on 4 vCPUs (AMD EPYC).", "r²SCAN single point, 2 runs (16 atoms, 45 k-points, spin-polarised): 15 s each on 4 vCPUs (Intel Xeon).", "r²SCAN single point (16 atoms, 180 k-points): 9 s on 16 vCPUs (Intel Xeon).", "r²SCAN relaxation (16 atoms, 45 k-points, 5 steps): 8 s on 16 vCPUs (Intel Xeon).", "r²SCAN relaxation (16 atoms, 30 k-points, 8 steps): 16 s on 4 vCPUs (Intel Xeon).", "r²SCAN single point with band energies (16 atoms, 45 k-points, bands at 116 k-points): 7 s on 16 vCPUs (Intel Xeon).", "r²SCAN single point with band energies (16 atoms, 45 k-points, bands at 5 k-points): 10 s on 4 vCPUs (Intel Xeon).", "Together these used 11 vCPU-minutes."]}}